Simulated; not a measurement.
{"formula": "RbCu2VS4", "space_group": "Ama2", "property": "relaxed structure and ground state", "method": {"name": "PBEsol", "program": "dft", "in_general": "The crystal is relaxed with density functional theory in a plane-wave PAW code, using PBEsol, a GGA functional, with spin. DFT starts from a learned potential's guess (PET-MAD or PET-OMat) where that lies near the starting structure, and from the starting structure too where the guess goes far. A few collinear magnetic orders are tried wherever a moment survives, and the relaxation keeps the starting symmetry unless such an order lowers it. All this is at 0 K, for perfectly ordered crystals, without zero-point energy, spin–orbit coupling, a Hubbard U or long-range dispersion forces."}, "structure": {"cell": {"a": 7.305, "b": 18.11, "c": 5.333}, "sites": [["Rb", "4b", 0.25, 0.1826, 0], ["Cu", "4a", 0, 0, 0.2601], ["Cu", "4b", 0.25, 0.395, 0.2443], ["V", "4b", 0.25, 0.3928, 0.7449], ["S", "4b", 0.25, 0.297, 0.5069], ["S", "4b", 0.25, 0.4933, 0.5083], ["S", "8c", 0.0065, 0.3936, 0.9814]], "relaxed_in": "PBEsol", "starting_structure": "a measured one from the Crystallography Open Database", "before_relaxation": {"space_group": "Ama2", "cell": {"a": 7.382, "b": 18.187, "c": 5.413}, "sites": [["Rb", "4b", 0.25, 0.1822, 0], ["Cu", "4a", 0, 0, 0.2703], ["Cu", "4b", 0.25, 0.3943, 0.2479], ["V", "4b", 0.25, 0.3911, 0.7486], ["S", "4b", 0.25, 0.296, 0.5118], ["S", "4b", 0.25, 0.4924, 0.5159], ["S", "8c", 0.0076, 0.3908, 0.9807]]}}, "values": {"volume_Å3_per_atom": 22.05, "density_g_per_cm3": 3.69, "formation_energy_eV_per_atom": -0.853, "band_gap_eV": 1.11, "least_direct_gap_eV": 1.23, "magnetic_order": "none"}, "measured": ["Measured at an unlisted temperature: a = 7.382 Å, b = 18.187 Å and c = 5.413 Å (Tillinski et al., Acta Crystallographica C, 2001; COD 2011900). The relaxed volume is 2.9% smaller. In the measured cell, the relaxed fractional coordinates put every atom within 0.06 Å of its measured place."], "notes_on_the_results": {"notes": ["Relaxed RbCu₂VS₄: space group Ama2, 16 atoms in the primitive cell, 22.05 Å³ per atom, 3.69 g/cm³", "Neighbours: Rb has 9 S at 3.35 to 3.67 Å [2 more S at 4.22 Å]. Cu1 and Cu2 have 4 S at 2.26 to 2.27 Å and 2 V at 2.66 to 2.67 Å [CuS₄ tetrahedron, angles 103 to 117°]. V has 4 S (1 at 2.15, 2 at 2.18 and 1 at 2.21 Å) and 4 Cu (1 at 2.66 and 3 at 2.67 Å) [VS₄ tetrahedron]. S1 has 1 V at 2.15 Å, 1 Cu at 2.26 Å (V–S–Cu 74°) and 4 Rb (1 at 3.35, 1 at 3.41 and 2 at 3.67 Å). S2 has 1 V at 2.21 Å, 3 Cu at 2.27 Å and 1 Rb at 3.43 Å. S3 has 1 V at 2.18 Å, 2 Cu at 2.26 and 2.27 Å and 2 Rb at 3.46 and 3.61 Å. The shortest Cu–Cu distance is 3.65 Å.", "Formation energy: −0.853 eV per atom, from bcc Rb (space group Im-3m), fcc Cu (space group Fm-3m), bcc V (space group Im-3m) and orthorhombic S₈ (space group Fddd).", "Magnetism: no moments survive from a start with parallel spins.", "Band gap (PBEsol): 1.11 eV, indirect, from the zone-boundary point k = (0, 0.5, 0.5) to Γ. The least direct gap is 1.23 eV, at the zone-boundary point k = (0, 0.5, 0.5). Here k is in the reciprocal axes of the conventional cell."]}, "run_times": {"this_calculation": ["PBEsol single point, 2 runs (16 atoms): 28 s (36 k-points, spin-polarised) and 36 s (135 k-points) on 4 vCPUs (Intel Xeon).", "PBEsol relaxation (16 atoms, 36 k-points, 6 steps): 28 s on 4 vCPUs (Intel Xeon).", "PBEsol single point with band energies, 3 runs (16 atoms, 36 k-points): from 14 s (bands at 7 k-points) to 47 s (bands at 64 k-points) on 4 vCPUs (Intel Xeon), summing to 98 s.", "Together these used 13 vCPU-minutes."]}}